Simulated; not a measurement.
{"formula": "Ti12CuGa3", "space_group": "P4/mmm", "property": "Bader charges", "method": {"name": "r²SCAN, with Bader's analysis of the density", "program": "our DFT code", "known_error": "In our tests on over 100 crystals, our DFT code's and VASP's mean charges of an element differed by 0.01 e in the median, and by about 0.3 e at most, in perchlorates, where our DFT code's match a calculation with all the electrons."}, "notes": ["A Bader charge is not an oxidation state: in a salt it's usually smaller, and in an alloy it also counts how the atoms share the space.", "Our own script averages the atoms' charges, and gives any maximum of the density on a bond between two like atoms of a non-metal or metalloid to those atoms.", "Electrons between the atoms, as in an electride, count as an atom's unless the density has a maximum there.", "The remaining notes are on the crystal's structure and ground state.", "r²SCAN can give a metal moments that are too large, or that the real one lacks, and can choose the wrong order."], "caution": "The crystal's structure or ground state is in some doubt; see the notes after the results.", "structure": {"cell": {"a": 3.998, "c": 16.044}, "sites": [["Ti", "1a", 0, 0, 0], ["Ti", "1b", 0, 0, 0.5], ["Ti", "2g", 0, 0, 0.2473], ["Ti", "4i", 0, 0.5, 0.1231], ["Ti", "4i", 0, 0.5, 0.3744], ["Cu", "1c", 0.5, 0.5, 0], ["Ga", "1d", 0.5, 0.5, 0.5], ["Ga", "2h", 0.5, 0.5, 0.2471]], "relaxed_in": "r²SCAN", "starting_structure": "a calculated one from the Alexandria database"}, "values": {"mean_charges_e": {"Ti": 0.58, "Cu": -1.8, "Ga": -1.71}, "mean_basin_volumes_Å3": {"Ti": 13.9, "Cu": 21.4, "Ga": 22.9}}, "ground_state": {"method": "r²SCAN", "program": "our DFT code", "energy_above_hull_meV_per_atom": 30, "magnetic_order": "antiferromagnetic"}, "notes_on_the_results": {"notes": ["The remaining notes are on the crystal's structure and ground state.", "In its magnetic order, a distortion strains the crystal by up to 0.3%, which is averaged out in the structure that is given."]}, "run_times": {"this_property": ["Our DFT code, r²SCAN single point with Bader charges (32 atoms, 396 k-points, spin-polarised): 6.5 min on 16 vCPUs (AMD EPYC)."]}}